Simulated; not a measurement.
{"formula": "La2In3Ga", "space_group": "Pmm2", "property": "relaxed structure and formation energy", "method": {"name": "r²SCAN", "program": "dft", "known_error": "On alloys and other crystals with few anions or none in our tests, it missed measured formation enthalpies by 0.05 eV per atom and volumes by 1.5% on average. Its competing phases and elements may have used any of our builds. Put on one zero, their energies agreed within 0.13 meV per atom in nine of ten, but about one magnetic run in fifty ended in another state."}, "notes": ["The hull is built from a list of measured and predicted phases of these elements, in the same method. Most of those were relaxed by a learned potential and then loosely by DFT, which in a few left the potential's cell as it was.", "The states at the Fermi level are averaged over about 0.1 eV.", "A label such as La1 counts that element's sites, in the structure's order.", "The formation energy is relative to double hcp La, tetragonal In and α-Ga.", "Our list of phases has no other structure of this formula, so none was compared."], "caution": "Some of these results are doubtful; see the notes after them.", "values": {"formation_energy_eV_per_atom": -0.669, "energy_above_hull_meV_per_atom": 39, "cohesive_energy_eV_per_atom": 3.65, "band_gap_eV": 0.0, "states_at_fermi_level_per_eV_per_atom": 0.47, "unenhanced_sommerfeld_coefficient_mJ_per_K2_per_mol_of_atoms": 1.11, "density_g_per_cm3": 6.77, "volume_Å3_per_atom": 28.28, "magnetic_order": "none", "dimensions_of_bonding": 3, "is_polar": true, "nearest_neighbours_Å": {"In–Ga": 2.61, "In–In": 2.73, "La–In": 3.41, "La–Ga": 3.44}, "neighbours": {"La1": "8 In (2 at 3.41, 4 at 3.50 and 2 at 3.56 Å) and 4 Ga at 3.49 Å", "La2": "2 Ga at 3.44 Å and 10 In (4 at 3.51, 4 at 3.54 and 2 at 3.65 Å)", "In1": "2 Ga at 2.64 Å, 1 In at 2.76 Å and 6 La (2 at 3.41 and 4 at 3.51 Å)", "In2": "3 In (2 at 2.73 and 1 at 2.76 Å) and 6 La (4 at 3.54 and 2 at 3.56 Å)", "In3": "1 Ga at 2.61 Å, 2 In at 2.73 Å and 6 La (4 at 3.50 and 2 at 3.65 Å)", "Ga": "3 In (1 at 2.61 and 2 at 2.64 Å) and 6 La (2 at 3.44 and 4 at 3.49 Å)"}, "lowest_mixture_of_other_formulas": [{"formula": "LaIn2", "space_group": "Imma", "share_of_atoms": 0.75, "formation_energy_eV_per_atom": -0.67, "structure_is_from": "the Materials Project"}, {"formula": "LaGa2", "space_group": "P6/mmm", "share_of_atoms": 0.25, "formation_energy_eV_per_atom": -0.819, "structure_is_from": "the Materials Project"}], "energy_above_that_mixture_meV_per_atom": 39}, "structure": {"cell": {"a": 4.524, "b": 4.65, "c": 8.065}, "sites": [["La", "1a", 0, 0, 0], ["La", "1b", 0, 0.5, 0.4821], ["In", "1c", 0.5, 0, 0.3166], ["In", "1c", 0.5, 0, 0.6584], ["In", "1d", 0.5, 0.5, 0.8368], ["Ga", "1d", 0.5, 0.5, 0.1607]], "relaxed_in": "r²SCAN", "before_relaxation": {"source": "a calculated one from the Alexandria database", "space_group": "Pmm2", "cell": {"a": 3.844, "b": 4.944, "c": 8.587}, "sites": [["La", "1a", 0, 0, 0], ["La", "1b", 0, 0.5, 0.482], ["In", "1c", 0.5, 0, 0.3189], ["In", "1c", 0.5, 0, 0.6586], ["In", "1d", 0.5, 0.5, 0.8337], ["Ga", "1d", 0.5, 0.5, 0.1597]]}}, "notes_on_the_results": {"notes": ["DFT reaches this structure both by itself and after a learned potential has taken the relaxation's first steps. No distortion of lower symmetry was looked for, except any that an order of spins or orbitals brings, so the crystal may be unstable against one.", "The crystal's relaxation moved far from the starting structure.", "No lower state came from starting with parallel or opposed spins."]}, "run_times": {"relaxation_and_ground_state": ["The learned potential PET-MAD, first guess at the structure, which DFT may not use (6 atoms): 10 s on 4 vCPUs (AMD EPYC).", "r²SCAN single point, 12 runs: from 10 s (6 atoms, 192 k-points, light settings) to 32 s (12 atoms, 96 k-points, spin-polarised, light settings) on 4 vCPUs (AMD EPYC), summing to 4.1 min.", "r²SCAN single point (12 atoms, 96 k-points, spin-polarised, light settings): 14 s on 16 vCPUs (AMD EPYC).", "r²SCAN relaxation, 3 runs (6 atoms): from 10 s (90 k-points, 2 steps) to 30 s (252 k-points, 6 steps) on 4 vCPUs (AMD EPYC), summing to 67 s.", "r²SCAN single point with band energies (6 atoms, 280 k-points, bands at 246 k-points): 11 s on 16 vCPUs (AMD EPYC).", "Together these used 28 vCPU-minutes."]}}